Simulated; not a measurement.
{"formula": "FeRh6Pt5", "space_group": "Immm", "property": "electric field gradients and quadrupole couplings", "method": {"name": "r²SCAN", "program": "dft", "known_error": "These runs use the DFT code's usual PAW data, as the ground state did."}, "notes": ["The gradients are for atoms at rest. Vzz is the tensor's principal value of largest size. A site's number counts its element's sites in the structure's order.", "Spin–orbit coupling is left out, which can move the gradients at and beside Pt. In our tests it moved some heavy elements' by next to nothing, and Bi's in Bi₂Se₃ by over half.", "The gradients are those of the magnetic state, whose order, uneven filling of the orbitals or slight distortion can give a site a gradient or an asymmetry that the structure's symmetry forbids. Where it makes a site's atoms differ, the largest is given.", "The remaining notes are on the crystal's structure and ground state.", "r²SCAN puts the magnetic metals Cr, Fe and Co too low in energy beside many of their compounds, so one that has been made can seem unstable, most of all where that element is among its competing phases.", "r²SCAN can give a metal moments that are too large, or that the real one lacks, and can choose the wrong order."], "caution": "Some of these results are doubtful; see the notes after them.", "values": {"sites": {"Fe": {"Vzz_1e21_V_per_m2": 0.48, "asymmetry": 0.82}, "Rh1": {"Vzz_1e21_V_per_m2": -1.01, "asymmetry": 0.99}, "Rh2": {"Vzz_1e21_V_per_m2": -0.85, "asymmetry": 0.52}, "Pt1": {"Vzz_1e21_V_per_m2": -2.2, "asymmetry": 0.03, "Vzz_axis": "along b"}, "Pt2": {"Vzz_1e21_V_per_m2": -0.87, "asymmetry": 0.36, "Vzz_axis": "along c"}, "Pt3": {"Vzz_1e21_V_per_m2": -2.52, "asymmetry": 0.31, "Vzz_axis": "along a"}}}, "structure": {"cell": {"a": 3.859, "b": 7.69, "c": 11.561}, "sites": [["Fe", "2a", 0, 0, 0], ["Rh", "4h", 0, 0.2594, 0.5], ["Rh", "8l", 0, 0.2454, 0.1652], ["Pt", "2d", 0.5, 0, 0.5], ["Pt", "4i", 0, 0, 0.3372], ["Pt", "4j", 0.5, 0, 0.1641]], "relaxed_in": "r²SCAN", "starting_structure": "a calculated one from the Alexandria database"}, "ground_state": {"method": "r²SCAN", "program": "dft", "energy_above_hull_meV_per_atom": 30, "magnetic_order": "antiferromagnetic"}, "notes_on_the_results": {"notes": ["At Pt1, a coarser mesh of k-points changes the gradient by 7%.", "At Pt2, a coarser mesh of k-points changes the gradient by 18%.", "By Löwdin's projections in the DFT code, Pt1's d orbitals hold 8.87 electrons, and dxy + dx²−y² − (dxz + dyz)/2 − dz² is −0.07, with z along the axis of Vzz; Pt2's d orbitals hold 8.89 electrons, and dxy + dx²−y² − (dxz + dyz)/2 − dz² is +0.01, with z along the axis of Vzz; Pt3's d orbitals hold 8.87 electrons, and dxy + dx²−y² − (dxz + dyz)/2 − dz² is −0.03, with z along the axis of Vzz. These counts move charge from anions to cations, so they compare only between sites with like neighbours, and to about 0.03 electron. A positive imbalance makes Vzz more positive, but uneven p orbitals, which aren't counted, often outweigh it.", "The gradient at Pt1, Pt2 and Pt3 is what is left of large parts that cancel.", "At Fe, Rh1 and Rh2, a coarser mesh of k-points may change the gradient by up to a quarter, or by 0.04 × 10²¹ V/m² where it is small.", "We haven't compared a gradient at Pt1, Pt2 and Pt3 with measurement, so the known error doesn't cover it.", "Where the asymmetry is near 1, Vzz's sign and axis say little."]}, "run_times": {"this_property": ["r²SCAN single point with electric field gradients (24 atoms, 528 k-points, spin-polarised): 6.1 min on 16 vCPUs (Intel Xeon).", "r²SCAN single point with electric field gradients on a coarser k-mesh as a check (24 atoms, 270 k-points, spin-polarised): 2.8 min on 16 vCPUs (Intel Xeon).", "r²SCAN single point (24 atoms, 270 k-points, spin-polarised): 3.4 min on 16 vCPUs (AMD EPYC).", "Together these used 3.3 vCPU-hours."]}}